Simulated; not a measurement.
{"formula": "NbAl3", "space_group": "I4/mmm", "property": "relaxed structure and ground state", "method": {"name": "B3LYP", "program": "dft", "in_general": "The crystal is relaxed with density functional theory in a plane-wave PAW code, using B3LYP, a hybrid functional that was fitted to molecules, with a fifth of exact exchange, with spin. DFT starts from a learned potential's guess (PET-MAD or PET-OMat) where that lies near the starting structure, and from the starting structure too where the guess goes far. A few collinear magnetic orders are tried wherever a moment survives, and the relaxation keeps the starting symmetry unless such an order lowers it. All this is at 0 K, for perfectly ordered crystals, without zero-point energy, spin–orbit coupling, a Hubbard U or long-range dispersion forces. Here r²SCAN relaxes each crystal first and searches its magnetic orders. B3LYP then relaxes it again on a coarser k-mesh, and its energy is corrected to the usual mesh by the change that r²SCAN shows between the two. In HSE06, where we tested it, that leaves an error of about 2 meV per atom in an insulator, and up to 20 in a metal. Where both functionals give a crystal no moments and a gap of over 0.15 eV, and r²SCAN shows that the coarser mesh displaces its structure, that is corrected in the same way."}, "notes": ["B3LYP began from r²SCAN's result, and ran on a coarser k-mesh. Its energy is corrected to the usual mesh by the change that r²SCAN shows between the two, which in a metal leaves it uncertain by 5 to 20 meV per atom."], "values": {"volume_Å3_per_atom": 16.09, "density_g_per_cm3": 4.48, "formation_energy_eV_per_atom": -0.54, "band_gap_eV": 0.0, "magnetic_order": "none"}, "structure": {"cell": {"a": 3.853, "c": 8.673}, "sites": [["Nb", "2a", 0, 0, 0], ["Al", "2b", 0, 0, 0.5], ["Al", "4d", 0, 0.5, 0.25]], "relaxed_in": "B3LYP", "starting_structure": "a calculated one from the Materials Project", "before_relaxation": {"space_group": "I4/mmm", "cell": {"a": 3.834, "c": 8.585}, "sites": [["Nb", "2a", 0, 0, 0], ["Al", "2b", 0, 0, 0.5], ["Al", "4d", 0, 0.5, 0.25]]}}, "notes_on_the_results": {"notes": ["Relaxed NbAl₃: space group I4/mmm, 4 atoms in the primitive cell, 16.09 Å³ per atom, 4.48 g/cm³", "Neighbours: Nb has 12 Al (4 at 2.72 and 8 at 2.90 Å) [cuboctahedron]. Al1 has 4 Nb at 2.72 Å and 8 Al at 2.90 Å [cuboctahedron]. Al2 has 8 Al (4 at 2.72 and 4 at 2.90 Å) and 4 Nb at 2.90 Å [cuboctahedron]. The shortest Nb–Nb distance is 3.85 Å.", "Formation energy: −0.540 eV per atom, from bcc Nb (space group Im-3m) and fcc Al (space group Fm-3m).", "Magnetism: no moments. No lower state with moments came from a search in r²SCAN, or from a start with high spins in B3LYP.", "r²SCAN had relaxed the crystal to 15.76 Å³ per atom.", "Band gap (B3LYP): none, so it is a metal."]}, "run_times": {"this_calculation": ["r²SCAN single point, 5 runs (4 atoms): from 4 s (147 k-points, spin-polarised) to 7 s (3,456 k-points) on 4 vCPUs, summing to 28 s.", "r²SCAN relaxation (4 atoms, 600 k-points, 4 steps): 10 s on 4 vCPUs (AMD EPYC 7R43).", "r²SCAN relaxation (4 atoms, 3,456 k-points, 5 steps): 5 s on 16 vCPUs (AMD EPYC).", "B3LYP single point, 3 runs (4 atoms, 432 k-points): from 28 s to 66 s (spin-polarised) on 16 vCPUs, summing to 2.3 min.", "B3LYP relaxation (4 atoms, 432 k-points, 5 steps): 77 s on 16 vCPUs (AMD EPYC).", "Together these used 61 vCPU-minutes."]}}